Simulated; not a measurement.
{"formula": "Mg3In2Sn3", "space_group": "C2", "property": "plasma frequency and Fermi velocity", "method": {"name": "r²SCAN", "program": "The DFT code and BoltzTraP2 26.3.1", "known_error": "In our tests on 28 metals, its plasma frequencies missed the measured ones by 13% in the median and were mostly too high, most of all in the magnets Fe and FeSn, at 1.7 and 2.6 times the measured."}, "notes": ["BoltzTraP2 interpolated the bands from 2290 irreducible k-points. The sums over the Fermi surface are at 300 K, without spin–orbit coupling. The plasma frequency is Drude's, unscreened. All electrons are taken to have one mean free path λ, which isn't calculated. Correlations that make electrons heavier are left out.", "The remaining notes are on the crystal's structure and ground state.", "r²SCAN puts grey tin, the reference for Sn, about 0.1 eV per atom too far below white tin, the metal (against the real difference in Mehl et al., arXiv:2010.07168). So a metal's formation energy can be about 0.1 eV too high for each Sn atom, as our fit to measured intermetallics also finds, with a wide scatter. That changes its energy above the hull only where elemental Sn is a competing phase."], "values": {"plasma_frequency_eV": 5.72, "rms_fermi_velocity_1e5_m_per_s": 8.74, "resistivity_times_mean_free_path_1e-16_ohm_m2": 14.1, "lowest_plasma_frequency_eV": 4.73, "highest_plasma_frequency_eV": 6.38, "resistivity_times_mean_free_path_along_best_axis_1e-16_ohm_m2": 11.9, "resistivity_times_mean_free_path_along_worst_axis_1e-16_ohm_m2": 19.0}, "structure": {"cell": {"a": 7.181, "b": 9.631, "c": 5.825, "beta": 96.78}, "sites": [["Mg", "2a", 0, 0, 0], ["Mg", "4c", 0.1726, 0.3009, 0.199], ["In", "4c", 0.2345, 0.1981, 0.7074], ["Sn", "2b", 0, 0.9217, 0.5], ["Sn", "4c", 0.1071, 0.5291, 0.7718]], "relaxed_in": "r²SCAN", "starting_structure": "a calculated one from the Alexandria database"}, "ground_state": {"method": "r²SCAN", "program": "dft", "energy_above_hull_meV_per_atom": 149, "magnetic_order": "none"}, "notes_on_the_results": {"notes": ["The plasma frequency is 6.38 eV along b, 5.91 at 7° from c and 4.73 at 7° from the normal to the bc plane, with a root mean square of 5.72. On their own k-mesh, these sums have 0.41 states per eV and atom at the Fermi level.", "The resistivity times λ is 11.9 × 10⁻¹⁶ Ω m² along b, 13.1 at 5° from c and 19.0 at 5° from the normal to the bc plane, with a harmonic mean of 14.1.", "The remaining notes are on the crystal's structure and ground state.", "Another structure of this formula, one from Alexandria in space group Immm, lies 52 meV per atom below the crystal."]}, "run_times": {"this_property": ["r²SCAN single point with band energies, 7 runs (8 atoms, 240 k-points): from 16 s (bands at 109 k-points) to 2.0 min (bands at 2,290 k-points) on 16 vCPUs (Intel Xeon), summing to 5.8 min.", "BoltzTraP2, band interpolation and Boltzmann transport, 4 runs (8 atoms, 7 bands): from 7 s (109 irreducible k-points) to 27 s (2,290 irreducible k-points) on 4 vCPUs (AMD EPYC), summing to 51 s.", "Together these used 95 vCPU-minutes."]}}